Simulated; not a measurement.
{"formula": "HfRu4Sn3", "space_group": "I4/mmm", "property": "electric field gradients and quadrupole couplings", "method": {"name": "r²SCAN", "program": "dft", "known_error": "In our tests on 74 crystals, 83 quadrupole couplings of various elements lay typically 10% from the measured ones, and within 25% four times in five, though small ones can be far off."}, "notes": ["The gradients are for atoms at rest. Vzz is the tensor's principal value of largest size. A coupling is the size of eQVzz/h, for the isotope's tabulated quadrupole moment Q (Stone, IAEA, INDC(NDS)-0833, 2021). A site's number counts its element's sites in the structure's order.", "Spin–orbit coupling is left out, which can move the gradients at and beside Hf and Sn. In our tests it moved some heavy elements' by next to nothing, and Bi's in Bi₂Se₃ by over half."], "caution": "Some of these results are doubtful; see the notes after them.", "values": {"sites": {"Hf": {"Vzz_1e21_V_per_m2": -1.36, "asymmetry": 0.0, "Vzz_axis": "along c", "isotope": "177Hf", "quadrupole_coupling_size_MHz": 111, "highest_NQR_line_MHz": 23.8}, "Ru": {"Vzz_1e21_V_per_m2": 0.68, "asymmetry": 0.53, "isotope": "101Ru", "quadrupole_coupling_size_MHz": 7.59, "highest_NQR_line_MHz": 2.17}, "Sn1": {"Vzz_1e21_V_per_m2": 8.55, "asymmetry": 0.0}, "Sn2": {"Vzz_1e21_V_per_m2": -4.86, "asymmetry": 0.0}}}, "structure": {"cell": {"a": 4.528, "c": 12.805}, "sites": [["Hf", "2a", 0, 0, 0], ["Ru", "8g", 0, 0.5, 0.1265], ["Sn", "2b", 0, 0, 0.5], ["Sn", "4e", 0, 0, 0.2484]], "relaxed_in": "r²SCAN", "starting_structure": "a calculated one from the Alexandria database"}, "ground_state": {"method": "r²SCAN", "program": "dft", "energy_above_hull_meV_per_atom": 41, "magnetic_order": "none"}, "notes_on_the_results": {"notes": ["At Ru, Sn1 and Sn2, a coarser mesh of k-points may change the gradient by up to a quarter, or by 0.04 × 10²¹ V/m² where it is small."]}, "run_times": {"this_property": ["r²SCAN single point with electric field gradients (8 atoms, 3,087 k-points): 15 s on 16 vCPUs (AMD EPYC).", "r²SCAN single point with electric field gradients (8 atoms, 1,600 k-points): 25 s on 4 vCPUs (AMD EPYC).", "Together these used 5.7 vCPU-minutes."]}}